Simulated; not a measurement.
{"formula": "KAuBr4", "space_group": "P2_1/c", "property": "band gap", "method": {"name": "HSE06, without phonons or spin–orbit coupling, but for the values that name the coupling", "program": "dft", "known_error": "In our one test on a compound with trivalent Cu, Ag or Au, the mixed-valent AgO, HSE06's gap was a few tenths of an eV narrower than the measured one, though it often overstates other metals' gaps between d levels."}, "notes": ["The change that spin–orbit coupling makes to the gap is from HSE06 made self-consistent with it."], "values": {"band_gap_eV": 1.7, "gap_type": "direct", "valence_top_at": "Γ", "conduction_bottom_at": "Γ", "least_direct_gap_eV": 1.7, "band_gap_with_spin_orbit_eV": 1.68, "least_direct_gap_with_spin_orbit_eV": 1.68}, "structure": {"cell": {"a": 8.97, "b": 6.611, "c": 12.769, "beta": 97.94}, "sites": [["K", "4e", 0.204, 0.0581, 0.6805], ["Au", "2a", 0, 0, 0], ["Au", "2b", 0.5, 0, 0], ["Br", "4e", 0.0973, 0.5561, 0.6871], ["Br", "4e", 0.1417, 0.7037, 0.9542], ["Br", "4e", 0.328, 0.2337, 0.4242], ["Br", "4e", 0.4925, 0.6591, 0.3261]], "relaxed_in": "r²SCAN+rVV10", "starting_structure": "a measured one from the Crystallography Open Database"}, "ground_state": {"method": "r²SCAN+rVV10", "program": "dft", "energy_above_hull_meV_per_atom": 0, "band_gap_eV": 0.96, "band_gap_with_spin_orbit_eV": 0.93, "magnetic_order": "none"}, "notes_on_the_results": {"notes": ["In hindsight, the test on AgO probably shows no error of HSE06's."]}, "run_times": {"this_property": ["HSE06 single point with band energies (24 atoms, 18 k-points, bands at 8 k-points): 64 s on 32 vCPUs (AMD EPYC).", "HSE06 single point (24 atoms, 9 k-points): 19 s on 16 vCPUs (AMD EPYC).", "HSE06+SOC single point (24 atoms, 9 k-points): 79 s on 32 vCPUs (AMD EPYC).", "Together these used 81 vCPU-minutes."]}}